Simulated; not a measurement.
{"formula": "Hf2N2S", "space_group": "Immm", "property": "point defect", "of": {"defect": "N on S's site"}, "method": {"name": "DD-RSH-CAM supercell at one k-point, with the atoms held where r²SCAN left them after a search in PBEsol, and corrected for its size", "program": "VASP 6.6.1, with our DFT code for the band gap and the permittivities, and pydefect 0.10.1 for the correction"}, "notes": ["Charges from +1 to −1 were calculated, in a supercell of 60 atoms whose images lie 10.7 Å apart. There, at one mean-value k-point, away from Γ, VASP relaxed ten defect structures with PBEsol, and then, with r²SCAN, the best at each charge that the defect held. A relaxation stops, often at its first step in the second functional, once it is predicted to gain under 4 meV more in the first or 8 meV in the second, and that gain is counted. One that runs out of steps may have up to 50 meV left. The size correction (after Kumagai and Oba) uses a static permittivity of 11 to 45 by axis.", "Only the nearest neighbours are listed, so longer bonds may be left out.", "The remaining notes are on the crystal's structure and ground state.", "A real form can lie above another if it is made at high pressure or temperature. DFT can also misrank two forms, as r²SCAN puts rutile above anatase, and hcp Co above bcc.", "The gap in r²SCAN is typically 20 to 30% too narrow, by our tests."], "caution": "Some of these results are doubtful; see the notes after them.", "structure": {"cell": {"a": 3.504, "b": 4.13, "c": 11.454}, "sites": [["Hf", "4i", 0, 0, 0.174], ["N", "4j", 0.5, 0, 0.2786], ["S", "2b", 0, 0.5, 0.5]], "relaxed_in": "r²SCAN", "starting_structure": "a calculated one from the Materials Project"}, "values": {"host_band_gap_eV": 3.52, "stable_charges": null, "transition_levels": [{"charges": "0/-1", "above_valence_band_eV": 0.98, "below_conduction_band_eV": 2.55}]}, "ground_state": {"method": "r²SCAN", "program": "our DFT code", "energy_above_hull_meV_per_atom": 44, "magnetic_order": "none"}, "notes_on_the_results": {"notes": ["VASP then ran DD-RSH-CAM on two of the defect's structures and on the perfect cell, with the atoms held. Those are the states that were stable in r²SCAN or might become so, and the hybrid hasn't tested any other charge. The valence-band top is the perfect cell's highest level, moved by r²SCAN's step from its k-point to the true top, and the gap of 3.5 eV is DD-RSH-CAM's by our DFT code. These values leave out spin–orbit coupling, which hardly changes the ground state's gap. DD-RSH-CAM's share of exact exchange falls from 100% at short range to 14% at long range, which is the inverse of the crystal's electronic permittivity, and is half way between at 0.4 Å. Where a band edge is made of d levels whose shell isn't full, DD-RSH-CAM's gap can be far too wide: by 1 to 3 eV in the monoxides from MnO to NiO (Liu et al., 2020, J. Phys.: Condens. Matter 32, 015502). In our tests it is 0.7 eV too wide in TiO₂, whose shell is empty, and in LiCoO₂, whose cobalt has no moment, it is 6.5 eV where HSE06 gives 4.2.", "The study in r²SCAN has these doubts. A separate search, for the crystal's doping limits, found this defect lower, with a formation energy at the valence-band top of 6.57 eV at a charge of −2. So which charges are stable isn't settled, nor is any level or energy that this undercuts. The hybrid ran only on its structures, so a level beside a charge of −2 isn't settled here either.", "As the Fermi level rises through the gap, the defect's charge seems to go from 0 to −1. (0/−1) lies 0.98 eV above the valence-band top and 2.55 eV below the conduction-band bottom. No positive state was found to be stable in the gap (but no starting structure put a second hole into the first one's distortion).", "Counting from the valence-band top, the study from r²SCAN's energies, in HSE06's gap of 3.2 eV, has (0/−1) at 0.37 eV. That puts (0/−1) 2.84 eV below HSE06's conduction-band bottom. That study's energy at a charge of 0 isn't plain r²SCAN's, whose self-interaction tends to spread a carrier. The trapped hole's energy is taken from its orbital, as calculated in the same structure without that carrier.", "At a charge of −1, it has 4 Hf at 2.15 to 2.76 Å and 2 N at 3.12 Å, where S had 4 Hf at 2.65 Å and 2 N at 3.19 Å, and lies 0.3 Å off the site. At a charge of 0, with one unpaired electron and 83% of the atoms' spin on one N, it has 4 Hf at 2.33 to 2.76 Å and 2 N at 3.13 Å, where S had 4 Hf at 2.65 Å and 2 N at 3.19 Å.", "With self-interaction taken out, the study in r²SCAN traps a hole 0.37 eV from the valence-band top, at a charge of 0. Methods can differ by half an eV or more on such a carrier, even on one structure.", "The remaining notes are on the crystal's structure and ground state.", "The crystal lies 44 meV per atom above another structure of this formula, one built by analogy with a form of Zr₂N₂S, in space group P6_3/mmc."], "on_the_method": {"known_error": "This sort of defect wasn't checked systematically, but donors' levels deeper than 0.1 eV were 0.4 eV from measured ones on average, and anion vacancies' 0.2 eV."}}, "run_times": {"this_property": ["Our DFT code, r²SCAN DFPT permittivity and Born charges with their ground state (5 atoms, 200 k-points, further k-points of its own for the field's response): 62 s on 4 vCPUs (AMD EPYC).", "Our DFT code, RPA@r²SCAN dielectric matrix at one q-point with its ground state (5 atoms, 9 k-points, 744 empty bands, 150 eV screening cutoff): 10 s on 4 vCPUs (AMD EPYC).", "Our DFT code, DD-RSH-CAM single point (5 atoms, 144 k-points): 21 s on 16 vCPUs (AMD EPYC).", "Our DFT code, DD-RSH-CAM's screened stand-in single point with band energies (5 atoms, 144 k-points, bands at 3 k-points): 43 s on 16 vCPUs (AMD EPYC).", "Our DFT code, r²SCAN single point (5 atoms, 144 k-points): 6 s on 4 vCPUs (AMD EPYC).", "Our DFT code, HSE06 single point with band energies (5 atoms, 144 k-points, bands at 3 k-points): 44 s on 16 vCPUs (AMD EPYC).", "Our DFT code, r²SCAN single point with band energies (5 atoms, 243 k-points, bands at 4 k-points): 6 s on 4 vCPUs (AMD EPYC).", "Our DFT code, r²SCAN DFPT Γ-point phonons, permittivity and Born charges with their ground state (5 atoms, 200 k-points, further k-points of its own for the field's response): 25 s on 16 vCPUs (AMD EPYC).", "pydefect, finite-size charge corrections, 19 runs: 2 to 7 s each on 4 vCPUs (AMD EPYC), summing to 46 s.", "Its runs, timed or not, include those on the perfect crystal, and the semilocal search for the defect's structures."]}}